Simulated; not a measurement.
{"formula": "Ba3P2O2S6", "space_group": "P-3m1", "property": "effective masses", "method": {"name": "r²SCAN+rVV10 without spin–orbit coupling or phonons, as the bare bands' conductivity masses, averaged over each edge's carriers at 300 K", "program": "The DFT code and BoltzTraP2 26.3.1", "known_error": "In our tests against HSE06 with spin–orbit coupling, r²SCAN's mean masses were 8% off for the electrons of 12 semiconductors and 13% off for the holes of nine, which were mostly too light."}, "notes": ["A carrier's mass is the harmonic mean over directions.", "The distance to the next band is the least at one k-point, among the states within 0.1 eV of the edge.", "The remaining notes are on the crystal's structure and ground state.", "The gap in r²SCAN+rVV10 is typically 20 to 30% too narrow, by our tests."], "structure": {"cell": {"a": 6.813, "c": 7.811}, "sites": [["Ba", "1a", 0, 0, 0], ["Ba", "2d", "1/3", "2/3", 0.3386], ["P", "2d", "1/3", "2/3", 0.8087], ["O", "2d", "1/3", "2/3", 0.003], ["S", "6i", 0.1748, 0.8252, 0.7011]], "relaxed_in": "r²SCAN+rVV10", "starting_structure": "a calculated one, made by putting other elements into a structure from the Materials Project or the Crystallography Open Database and relaxing it with the learned potential PET-OMat"}, "values": {"electron_mass_mₑ": 0.53, "electron_masses_by_direction_mₑ": {"in the ab plane": 0.41, "along c": 1.4}, "electron_density_of_states_mass_mₑ": 0.6, "effective_density_of_conduction_states_at_300_K_per_cm3": 1.2e+19, "conduction_bottom_at": "Γ", "distance_to_the_next_conduction_band_eV": 0.82, "hole_mass_mₑ": 0.79, "hole_masses_by_direction_mₑ": {"in the ab plane": 0.54, "along c": 18}, "hole_density_of_states_mass_mₑ": 1.4, "effective_density_of_valence_states_at_300_K_per_cm3": 4.1e+19, "valence_top_at": "Γ", "distance_to_the_next_valence_band_eV": 0.28}, "ground_state": {"method": "r²SCAN+rVV10", "program": "dft", "energy_above_hull_meV_per_atom": 42, "magnetic_order": "none"}, "run_times": {"this_property": ["r²SCAN+rVV10 single point with band energies (13 atoms, 36 k-points, bands at 27 k-points): 13 s on 4 vCPUs (AMD EPYC).", "r²SCAN+rVV10 single point with band energies, 4 runs (13 atoms, 36 k-points): from 11 s (bands at 100 k-points) to 22 s (bands at 320 k-points) on 16 vCPUs (AMD EPYC), summing to 62 s.", "BoltzTraP2, band interpolation and Boltzmann transport (13 atoms, 6 bands, 199 irreducible k-points): 3 s on 4 vCPUs (Intel Xeon).", "Together these used 18 vCPU-minutes."]}}